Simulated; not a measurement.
{"material": "amorphous P₀.₈Y₀.₂O₂.₃ on GaN", "family": "amorphous insulators on GaN and silicon carbide", "design": {"channel": "GaN", "host": "P", "guest": "Y", "share": 0.2, "nitrogen": 0}, "what": "one cell of amorphous P₀.₈Y₀.₂O₂.₃", "formula": "Y7O78P27", "method": "Quenched from the melt with the learned potential PET-MAD, which also gave the vibrations, and relaxed with its cell in r²SCAN (our DFT code). The gap with vibrations is from one snapshot, so its difference from the gap at rest is noisy. A gap is at Γ. It passes over one filled level for every 20 anions, and up to as many empty ones that are spread over fewer than ten atoms. The optical permittivity is from r²SCAN in VASP.", "check_against_measurements": {"summary": "Barriers for holes were compared with 18 photoemission values from three groups, mostly of simple oxides on GaN. A change of insulator within one group's values was 0.63 eV off, against 1.03 eV for predicting no change, but among the metal oxides alone it was hardly better than predicting no change. Barriers for electrons failed the same check (1.6 eV off, no better than no change), and oxynitrides, the interface's own dipole and the other properties are unchecked.", "properties": {"barrier for holes": {"bar": "missed, with an error in a change of 0.63 eV, where 0.5 was allowed and predicting no change gives 1.03", "least_change_taken_as_resolved": "0.65 eV"}}, "failed": {"barrier for electrons": "an error in a change of 1.63 eV, against a bar of 0.50 and 1.60 for predicting no change"}}, "known_limit": "Against 12 measured cases on GaN and SiC, ten of this method's conduction edges were within about 0.8 eV, as often high as low. MgO's was about 3 eV too low, and that of an oxide of Al and Ti 1.5 eV too high. So a change in the barrier for electrons between insulators was no better than predicting none.", "caveats": ["By our own rule, a cell is partly crystallised if its cations' strongest Bragg peak is over half a perfect crystal's. Glassy ones have 0.15 to 0.4 of it, and some lie between.", "The hybrid's gaps of these glasses can miss those of real films by about 2 eV either way. Silica's is 9.9 eV against a measured 8.9 (Afanas'ev and Stesmans, 2000), and MgO's barriers on GaN are 2.3 eV for holes and 0.1 for electrons, against a measured 1.2 and 2.8 (Supardan and colleagues, 2019)."], "quench_ps": 14.4, "partly_crystallised": false, "density_g_cm3": 2.575, "optical_permittivity_zz": 2.26, "gap_ev": {"r2scan": 5.622, "hse06": 6.744, "dielectric_dependent_pbe0": 9.506, "dielectric_dependent_pbe0_with_vibrations": 8.997}, "cations": {"P": {"anions_around": 4.0, "median_bond_angstrom": 1.55}, "Y": {"anions_around": 6.0, "median_bond_angstrom": 2.261}}, "largest_force_left_ev_angstrom": 0.045, "structure_from_learned_potential": {"lattice_angstrom": [[12.065, 0.0, 0.0], [0.0, 12.065, 0.0], [0.0, 0.0, 12.065]], "sites_fractional": [["O", 0.4239, 0.1208, 0.9543], ["O", 0.071, 0.7326, 0.2388], ["O", 0.1905, 0.9264, 0.2825], ["P", 0.6831, 0.2501, 0.3552], ["P", 0.9271, 0.0531, 0.0783], ["O", 0.9251, 0.3112, 0.4461], ["O", 0.8291, 0.96, 0.0641], ["P", 0.2441, 0.4992, 0.2532], ["P", 0.2497, 0.5742, 0.4992], ["O", 0.3333, 0.9447, 0.8412], ["P", 0.827, 0.3668, 0.4983], ["O", 0.7238, 0.624, 0.9112], ["O", 0.8324, 0.4617, 0.8457], ["P", 0.1613, 0.9663, 0.3953], ["P", 0.5842, 0.373, 0.0228], ["P", 0.4678, 0.8559, 0.3342], ["O", 0.3098, 0.1834, 0.1257], ["O", 0.27, 0.589, 0.1708], ["P", 0.5858, 0.828, 0.6981], ["O", 0.6727, 0.5649, 0.267], ["O", 0.1801, 0.3596, 0.0592], ["O", 0.0966, 0.8748, 0.4651], ["Y", 0.9554, 0.1659, 0.3342], ["P", 0.2691, 0.9114, 0.9402], ["O", 0.1192, 0.4603, 0.2234], ["O", 0.7229, 0.8205, 0.9588], ["O", 0.7197, 0.2843, 0.4769], ["P", 0.3167, 0.1324, 0.0138], ["O", 0.4247, 0.4768, 0.7494], ["O", 0.3204, 0.4016, 0.2639], ["O", 0.5194, 0.3174, 0.1117], ["O", 0.6977, 0.0176, 0.2417], ["O", 0.6853, 0.3213, 0.9765], ["O", 0.306, 0.8218, 0.0192], ["O", 0.9508, 0.8911, 0.8515], ["O", 0.8714, 0.8468, 0.5271], ["P", 0.9687, 0.7156, 0.3083], ["O", 0.632, 0.1301, 0.7466], ["O", 0.8584, 0.643, 0.749], ["O", 0.697, 0.7917, 0.7384], ["O", 0.9747, 0.3949, 0.0777], ["P", 0.7479, 0.0905, 0.7721], ["O", 0.5005, 0.6363, 0.1685], ["O", 0.2679, 0.9726, 0.4752], ["O", 0.6968, 0.6808, 0.1052], ["O", 0.7205, 0.0214, 0.8967], ["O", 0.7811, 0.2167, 0.2891], ["P", 0.09, 0.7545, 0.5168], ["O", 0.291, 0.3966, 0.8913], ["O", 0.6267, 0.4914, 0.0738], ["O", 0.5394, 0.774, 0.4044], ["O", 0.9166, 0.8399, 0.3232], ["O", 0.2095, 0.7069, 0.5036], ["O", 0.2535, 0.0181, 0.0205], ["O", 0.5376, 0.9239, 0.7585], ["P", 0.6682, 0.4798, 0.3649], ["P", 0.7253, 0.9437, 0.9924], ["O", 0.9595, 0.0466, 0.196], ["P", 0.3744, 0.0485, 0.4683], ["O", 0.4154, 0.0674, 0.5825], ["O", 0.4222, 0.2697, 0.786], ["Y", 0.4271, 0.2409, 0.251], ["O", 0.0988, 0.0719, 0.4058], ["O", 0.175, 0.5039, 0.5624], ["O", 0.3639, 0.7976, 0.3097], ["O", 0.0659, 0.2616, 0.2128], ["O", 0.2338, 0.202, 0.9343], ["O", 0.8914, 0.7067, 0.0216], ["O", 0.0235, 0.0016, 0.0093], ["O", 0.1457, 0.8779, 0.9112], ["P", 0.6116, 0.5933, 0.1523], ["P", 0.774, 0.7014, 0.9989], ["P", 0.0737, 0.3645, 0.1445], ["Y", 0.8744, 0.8194, 0.7049], ["O", 0.5765, 0.1891, 0.3606], ["O", 0.6428, 0.3691, 0.3013], ["P", 0.848, 0.8988, 0.4178], ["Y", 0.5321, 0.5676, 0.6198], ["O", 0.8846, 0.6351, 0.2789], ["P", 0.19, 0.3243, 0.9339], ["O", 0.6809, 0.6838, 0.5206], ["P", 0.5925, 0.0004, 0.1862], ["O", 0.7882, 0.4674, 0.4095], ["O", 0.6714, 0.5398, 0.7335], ["O", 0.8243, 0.182, 0.8081], ["P", 0.6474, 0.7928, 0.4787], ["O", 0.5816, 0.5, 0.449], ["O", 0.859, 0.0201, 0.4088], ["P", 0.0468, 0.9639, 0.8818], ["O", 0.5352, 0.8831, 0.2286], ["O", 0.4975, 0.411, 0.9293], ["O", 0.4601, 0.9645, 0.404], ["O", 0.7973, 0.0013, 0.7023], ["O", 0.5046, 0.7347, 0.6775], ["O", 0.3531, 0.1438, 0.393], ["O", 0.372, 0.5808, 0.5182], ["Y", 0.8817, 0.3123, 0.9226], ["O", 0.825, 0.4078, 0.611], ["O", 0.2273, 0.5611, 0.3662], ["O", 0.8884, 0.1605, 0.0326], ["P", 0.777, 0.562, 0.7964], ["Y", 0.4563, 0.0822, 0.7697], ["P", 0.4125, 0.3843, 0.8298], ["O", 0.0836, 0.333, 0.8751], ["O", 0.0488, 0.7598, 0.6313], ["O", 0.0846, 0.0557, 0.8131], ["O", 0.6167, 0.9594, 0.0591], ["O", 0.4989, 0.0798, 0.1797], ["O", 0.7214, 0.8565, 0.3934], ["O", 0.0134, 0.6892, 0.4346], ["O", 0.6124, 0.8775, 0.5691], ["Y", 0.237, 0.7686, 0.1821]]}, "structure_after_r2scan": {"lattice_angstrom": [[11.895, 0.002, 0.224], [0.002, 12.219, -0.053], [0.224, -0.053, 12.011]], "sites_fractional": [["O", 0.4225, 0.124, 0.9572], ["O", 0.0758, 0.733, 0.2331], ["O", 0.2039, 0.925, 0.2816], ["P", 0.6917, 0.2588, 0.3433], ["P", 0.9226, 0.0649, 0.0683], ["O", 0.9367, 0.323, 0.4174], ["O", 0.8319, 0.9642, 0.0587], ["P", 0.2319, 0.4823, 0.2841], ["P", 0.2435, 0.5633, 0.5216], ["O", 0.3327, 0.946, 0.8518], ["P", 0.8401, 0.3786, 0.4785], ["O", 0.7183, 0.6264, 0.905], ["O", 0.831, 0.4631, 0.8409], ["P", 0.1664, 0.9614, 0.3956], ["P", 0.5761, 0.3796, 0.0247], ["P", 0.4677, 0.8531, 0.3437], ["O", 0.3042, 0.1908, 0.1295], ["O", 0.2695, 0.5859, 0.2288], ["P", 0.5859, 0.8243, 0.6945], ["O", 0.6673, 0.5721, 0.2599], ["O", 0.1783, 0.3683, 0.056], ["O", 0.104, 0.8654, 0.4607], ["Y", 0.9618, 0.161, 0.3265], ["P", 0.2663, 0.9154, 0.9532], ["O", 0.1118, 0.4549, 0.2312], ["O", 0.7302, 0.822, 0.9536], ["O", 0.7303, 0.2976, 0.4629], ["P", 0.3126, 0.1361, 0.0191], ["O", 0.4312, 0.4707, 0.7456], ["O", 0.3097, 0.3862, 0.2757], ["O", 0.5132, 0.3241, 0.1171], ["O", 0.6895, 0.0137, 0.2471], ["O", 0.6821, 0.3315, 0.9782], ["O", 0.3048, 0.8271, 0.03], ["O", 0.9514, 0.8845, 0.8556], ["O", 0.8746, 0.8575, 0.5273], ["P", 0.9686, 0.7246, 0.3029], ["O", 0.6371, 0.127, 0.7459], ["O", 0.8616, 0.6431, 0.7443], ["O", 0.6967, 0.79, 0.7366], ["O", 0.9686, 0.3949, 0.0862], ["P", 0.7533, 0.0902, 0.7749], ["O", 0.4888, 0.6456, 0.1748], ["O", 0.2675, 0.9712, 0.4802], ["O", 0.6838, 0.6878, 0.0979], ["O", 0.7164, 0.0206, 0.8974], ["O", 0.7877, 0.211, 0.278], ["P", 0.089, 0.7475, 0.5101], ["O", 0.2856, 0.3923, 0.8804], ["O", 0.6104, 0.5007, 0.0704], ["O", 0.5479, 0.7721, 0.4014], ["O", 0.9308, 0.8517, 0.3225], ["O", 0.2056, 0.6914, 0.4904], ["O", 0.2497, 0.0231, 0.0315], ["O", 0.534, 0.9195, 0.7546], ["P", 0.6758, 0.4845, 0.3537], ["P", 0.7268, 0.9428, 0.9912], ["O", 0.9703, 0.0489, 0.179], ["P", 0.3757, 0.0455, 0.4761], ["O", 0.4123, 0.0657, 0.5908], ["O", 0.4283, 0.2664, 0.7846], ["Y", 0.4229, 0.2377, 0.2555], ["O", 0.0971, 0.0624, 0.405], ["O", 0.1785, 0.5238, 0.6178], ["O", 0.3616, 0.7935, 0.3338], ["O", 0.0704, 0.2565, 0.2039], ["O", 0.2295, 0.2017, 0.9383], ["O", 0.888, 0.6963, 0.0172], ["O", 0.0135, 0.0401, 0.974], ["O", 0.1405, 0.8841, 0.9301], ["P", 0.6004, 0.6013, 0.1508], ["P", 0.7702, 0.7006, 0.9932], ["P", 0.0709, 0.364, 0.1462], ["Y", 0.8779, 0.8189, 0.7047], ["O", 0.5791, 0.2072, 0.3557], ["O", 0.6647, 0.3762, 0.2839], ["P", 0.8528, 0.9055, 0.4169], ["Y", 0.5339, 0.5645, 0.6142], ["O", 0.875, 0.6566, 0.2715], ["P", 0.1861, 0.3229, 0.9332], ["O", 0.6886, 0.6807, 0.5126], ["P", 0.5862, 0.9971, 0.1892], ["O", 0.7974, 0.4807, 0.3961], ["O", 0.6742, 0.5395, 0.7256], ["O", 0.8273, 0.1816, 0.814], ["P", 0.6554, 0.7892, 0.4741], ["O", 0.5861, 0.4943, 0.4419], ["O", 0.8561, 0.0255, 0.406], ["P", 0.049, 0.9602, 0.8703], ["O", 0.5229, 0.8823, 0.2292], ["O", 0.4889, 0.4087, 0.9313], ["O", 0.4658, 0.9605, 0.4151], ["O", 0.8089, 0.0023, 0.7061], ["O", 0.5056, 0.731, 0.6719], ["O", 0.358, 0.1386, 0.4002], ["O", 0.3695, 0.5678, 0.5157], ["Y", 0.8754, 0.3175, 0.9269], ["O", 0.8436, 0.4167, 0.5928], ["O", 0.197, 0.5034, 0.4099], ["O", 0.8675, 0.1704, 0.0433], ["P", 0.7779, 0.5622, 0.7905], ["Y", 0.4586, 0.0793, 0.7734], ["P", 0.4139, 0.3803, 0.8261], ["O", 0.0773, 0.3261, 0.8787], ["O", 0.0473, 0.7533, 0.6266], ["O", 0.0992, 0.0239, 0.7793], ["O", 0.6161, 0.9531, 0.0626], ["O", 0.4932, 0.0774, 0.182], ["O", 0.731, 0.854, 0.3887], ["O", 0.0067, 0.6906, 0.4284], ["O", 0.6189, 0.8726, 0.5666], ["Y", 0.2511, 0.7605, 0.1942]]}, "run_times": ["r²SCAN and HSE06 on the channel's crystal in our DFT code (4 atoms): 11 s on 16 vCPUs (Intel Xeon).", "melt, quench and vibrations of the glass with PET-MAD, 6 runs (112 atoms): 2,803 to 3,543 s each on 4 vCPUs (AMD EPYC).", "r²SCAN relaxation of the glass in our DFT code, 6 runs (112 atoms): 217 to 678 s each on 16 vCPUs (AMD EPYC).", "levels of the glass in our DFT code, once with HSE06 and twice with dielectric-dependent PBE0, 6 runs (112 atoms): 293 to 518 s each on 16 vCPUs (AMD EPYC, Intel Xeon).", "melt and quench of the insulator on the channel with PET-MAD, 10 runs (289 atoms): 969 to 1,765 s each on 16 vCPUs (AMD EPYC, Intel Xeon).", "r²SCAN relaxation of the stack in our DFT code, 10 runs (379 atoms): 657 to 1,881 s each on 16 vCPUs (Intel Xeon)."]}